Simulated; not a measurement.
{"series": "AlN with 8 Zn on cation sites and 8 X on cation sites, in a cell of 48 formula units, as a film at -1% strain", "what_changes": "the element X", "about": "These values are gathered from the members' own records, and the series may have further members that aren't given here. A pair of members is compared in the methods that have both. The methods disagree on it if two put it in opposite orders, each by more than any stated margin, and it's otherwise too close to tell if one is within that margin. Signs are counted likewise. A percentage is null where the mean size is within the margin. Agreement between methods doesn't show that they're right.", "quantities": [{"quantity": "the wurtzite phase's gap, in eV", "methods_and_checks": ["DFT, from structures that the learned potential PET-MAD proposed. Each semilocal functional has its own relaxations, and any other method is a single point on those of r²SCAN+rVV10. A film is a bulk cell, strained from its own composition's stress-free wurtzite phase. The gap counts a defect's level. The nearest checks against measurements follow. The HSE06 gap, against AlScN, AlBN, AlYN and ZnMgO films: 12% off on 13 values (mark 10%); the changes are 39% off; 7 of 8 go the right way. This missed our marks."], "members": [{"member": "Ti", "r²SCAN+rVV10": 1.51, "r²SCAN": 1.52, "PBEsol": 1.29, "LDA": 1.26, "HSE06": 2.42}, {"member": "Zr", "r²SCAN+rVV10": 2.14, "r²SCAN": 2.17, "PBEsol": 1.81, "LDA": 1.77, "HSE06": 2.94}, {"member": "Hf", "r²SCAN+rVV10": 2.31, "r²SCAN": 2.34, "PBEsol": 1.94, "LDA": 1.9, "HSE06": 3.1}, {"member": "Si", "r²SCAN+rVV10": 3.12, "r²SCAN": 3.13, "PBEsol": 2.53, "LDA": 2.78, "HSE06": 4.0}], "agreement": {"margin": 0.03, "all methods": {"on_each_member's_sign": {"agree": 4, "disagree": 0}, "on_each_pair's_order": {"agree": 6, "disagree": 0}}, "r²SCAN against r²SCAN+rVV10": {"on_each_member's_sign": {"agree": 4, "disagree": 0}, "on_each_pair's_order": {"agree": 6, "disagree": 0}, "mean_difference": 0.02, "mean_absolute_difference_as_percent_of_the_mean_size": 0.9, "mean_absolute_difference_in_changes_between_members_as_percent_of_their_mean_size": 1.6}, "PBEsol against r²SCAN+rVV10": {"on_each_member's_sign": {"agree": 4, "disagree": 0}, "on_each_pair's_order": {"agree": 6, "disagree": 0}, "mean_difference": -0.378, "mean_absolute_difference_as_percent_of_the_mean_size": 16.6, "mean_absolute_difference_in_changes_between_members_as_percent_of_their_mean_size": 23.0}, "LDA against r²SCAN+rVV10": {"on_each_member's_sign": {"agree": 4, "disagree": 0}, "on_each_pair's_order": {"agree": 6, "disagree": 0}, "mean_difference": -0.343, "mean_absolute_difference_as_percent_of_the_mean_size": 15.1, "mean_absolute_difference_in_changes_between_members_as_percent_of_their_mean_size": 10.2}, "HSE06 against r²SCAN+rVV10": {"on_each_member's_sign": {"agree": 4, "disagree": 0}, "on_each_pair's_order": {"agree": 6, "disagree": 0}, "mean_difference": 0.845, "mean_absolute_difference_as_percent_of_the_mean_size": 37.2, "mean_absolute_difference_in_changes_between_members_as_percent_of_their_mean_size": 8.8}}}, {"quantity": "the barrier to uniform reversal by the layered hexagonal structure, in meV per formula unit", "methods_and_checks": ["DFT, from structures that the learned potential PET-MAD proposed. Each semilocal functional has its own relaxations, and any other method is a single point on those of r²SCAN+rVV10. A film is a bulk cell, strained from its own composition's stress-free wurtzite phase. A barrier is its top over the starting state, so it leaves out the larger climb from any lower structure on the way. Barriers have no measured values. The nearest checks against measurements follow, for r²SCAN+rVV10. The steepest slope of a uniform reversal's energy against its polarisation, in stress-free cells, against alloy films' coercive fields: 4.0 times as large on 9 values (mark 50%). This missed our marks. In clamped AlScN it's 6 times. Films switch by nuclei and moving walls. That slope's relative changes, against those of coercive fields: the changes are 39% off; 12 of 14 go the right way. This met our marks."], "members": [{"member": "Ti", "r²SCAN+rVV10": 401.4, "r²SCAN": 406.2, "PBEsol": 365.0, "LDA": 371.7, "HSE06": 403.7}, {"member": "Zr", "r²SCAN+rVV10": 377.0, "r²SCAN": 379.6, "PBEsol": 340.2, "LDA": 349.4, "HSE06": 374.0}, {"member": "Hf", "r²SCAN+rVV10": 383.6, "r²SCAN": 387.0, "PBEsol": 349.6, "LDA": 358.5, "HSE06": 387.5}, {"member": "Si", "r²SCAN+rVV10": 573.3, "r²SCAN": 571.0, "PBEsol": 536.1, "LDA": 553.8, "HSE06": 573.3}], "agreement": {"margin": 2.0, "all methods": {"on_each_member's_sign": {"agree": 4, "disagree": 0}, "on_each_pair's_order": {"agree": 6, "disagree": 0}}, "r²SCAN against r²SCAN+rVV10": {"on_each_member's_sign": {"agree": 4, "disagree": 0}, "on_each_pair's_order": {"agree": 6, "disagree": 0}, "mean_difference": 2.13, "mean_absolute_difference_as_percent_of_the_mean_size": 0.8, "mean_absolute_difference_in_changes_between_members_as_percent_of_their_mean_size": 3.6}, "PBEsol against r²SCAN+rVV10": {"on_each_member's_sign": {"agree": 4, "disagree": 0}, "on_each_pair's_order": {"agree": 6, "disagree": 0}, "mean_difference": -36.1, "mean_absolute_difference_as_percent_of_the_mean_size": 8.3, "mean_absolute_difference_in_changes_between_members_as_percent_of_their_mean_size": 1.6}, "LDA against r²SCAN+rVV10": {"on_each_member's_sign": {"agree": 4, "disagree": 0}, "on_each_pair's_order": {"agree": 6, "disagree": 0}, "mean_difference": -25.5, "mean_absolute_difference_as_percent_of_the_mean_size": 5.9, "mean_absolute_difference_in_changes_between_members_as_percent_of_their_mean_size": 5.5}, "HSE06 against r²SCAN+rVV10": {"on_each_member's_sign": {"agree": 4, "disagree": 0}, "on_each_pair's_order": {"agree": 6, "disagree": 0}, "mean_difference": 0.8, "mean_absolute_difference_as_percent_of_the_mean_size": 0.5, "mean_absolute_difference_in_changes_between_members_as_percent_of_their_mean_size": 3.8}}}, {"quantity": "the barrier on the lowest free path found, in meV per formula unit", "methods_and_checks": ["DFT, from structures that the learned potential PET-MAD proposed. Each semilocal functional has its own relaxations, and any other method is a single point on those of r²SCAN+rVV10. A film is a bulk cell, strained from its own composition's stress-free wurtzite phase. A barrier is its top over the starting state, so it leaves out the larger climb from any lower structure on the way. On a free path the rows of atoms needn't reverse in step, so its barrier depends on the cell's size. The main method is r²SCAN+rVV10. The other methods have only the saddle that is highest in the main one. Barriers have no measured values. The nearest checks against measurements follow, for r²SCAN+rVV10. The steepest slope of a uniform reversal's energy against its polarisation, in stress-free cells, against alloy films' coercive fields: 4.0 times as large on 9 values (mark 50%). This missed our marks. In clamped AlScN it's 6 times. Films switch by nuclei and moving walls. That slope's relative changes, against those of coercive fields: the changes are 39% off; 12 of 14 go the right way. This met our marks."], "members": [{"member": "Ti", "r²SCAN+rVV10": 89.1, "r²SCAN": 85.6, "PBEsol": 83.2, "LDA": 86.7, "HSE06": 84.9}, {"member": "Zr", "r²SCAN+rVV10": 75.6, "r²SCAN": 71.7, "PBEsol": 74.0, "LDA": 76.2, "HSE06": 70.8}, {"member": "Hf", "r²SCAN+rVV10": 79.1, "r²SCAN": 75.4, "PBEsol": 77.0, "LDA": 80.1, "HSE06": 73.9}, {"member": "Si", "r²SCAN+rVV10": 94.9, "r²SCAN": 90.7, "PBEsol": 92.1, "LDA": 96.3, "HSE06": 91.7}], "agreement": {"margin": 2.0, "all methods": {"on_each_member's_sign": {"agree": 4, "disagree": 0}, "on_each_pair's_order": {"agree": 6, "disagree": 0}}, "r²SCAN against r²SCAN+rVV10": {"on_each_member's_sign": {"agree": 4, "disagree": 0}, "on_each_pair's_order": {"agree": 6, "disagree": 0}, "mean_difference": -3.82, "mean_absolute_difference_as_percent_of_the_mean_size": 4.5, "mean_absolute_difference_in_changes_between_members_as_percent_of_their_mean_size": 3.4}, "PBEsol against r²SCAN+rVV10": {"on_each_member's_sign": {"agree": 4, "disagree": 0}, "on_each_pair's_order": {"agree": 6, "disagree": 0}, "mean_difference": -3.1, "mean_absolute_difference_as_percent_of_the_mean_size": 3.7, "mean_absolute_difference_in_changes_between_members_as_percent_of_their_mean_size": 20.0}, "LDA against r²SCAN+rVV10": {"on_each_member's_sign": {"agree": 4, "disagree": 0}, "on_each_pair's_order": {"agree": 6, "disagree": 0}, "mean_difference": 0.15, "mean_absolute_difference_as_percent_of_the_mean_size": 1.6, "mean_absolute_difference_in_changes_between_members_as_percent_of_their_mean_size": 17.4}, "HSE06 against r²SCAN+rVV10": {"on_each_member's_sign": {"agree": 4, "disagree": 0}, "on_each_pair's_order": {"agree": 6, "disagree": 0}, "mean_difference": -4.35, "mean_absolute_difference_as_percent_of_the_mean_size": 5.1, "mean_absolute_difference_in_changes_between_members_as_percent_of_their_mean_size": 9.7}}}, {"quantity": "the polarisation that reverses by the layered hexagonal structure, in μC/cm²", "methods_and_checks": ["DFT, from structures that the learned potential PET-MAD proposed. Each semilocal functional has its own relaxations, and any other method is a single point on those of r²SCAN+rVV10. A film is a bulk cell, strained from its own composition's stress-free wurtzite phase. The nearest checks against measurements follow, for r²SCAN+rVV10. The polarisation, against the remanent one of AlScN, AlBN, AlYN, AlGdN, GaScN and ZnMgO films: 7% off on 15 values (mark 10%); the changes are 37% off; 6 of 6 go the right way. This met our marks."], "members": [{"member": "Ti", "r²SCAN+rVV10": 133.8, "r²SCAN": 133.5, "PBEsol": 133.1, "LDA": 135.3}, {"member": "Zr", "r²SCAN+rVV10": 124.6, "r²SCAN": 124.5, "PBEsol": 123.8, "LDA": 125.4}, {"member": "Hf", "r²SCAN+rVV10": 126.2, "r²SCAN": 126.1, "PBEsol": 125.5, "LDA": 127.3}, {"member": "Si", "r²SCAN+rVV10": 142.7, "r²SCAN": 142.2, "PBEsol": 142.0, "LDA": 144.6}], "agreement": {"margin": 0.3, "all methods": {"on_each_member's_sign": {"agree": 4, "disagree": 0}, "on_each_pair's_order": {"agree": 6, "disagree": 0}}, "r²SCAN against r²SCAN+rVV10": {"on_each_member's_sign": {"agree": 4, "disagree": 0}, "on_each_pair's_order": {"agree": 6, "disagree": 0}, "mean_difference": -0.25, "mean_absolute_difference_as_percent_of_the_mean_size": 0.2, "mean_absolute_difference_in_changes_between_members_as_percent_of_their_mean_size": 2.3}, "PBEsol against r²SCAN+rVV10": {"on_each_member's_sign": {"agree": 4, "disagree": 0}, "on_each_pair's_order": {"agree": 6, "disagree": 0}, "mean_difference": -0.725, "mean_absolute_difference_as_percent_of_the_mean_size": 0.5, "mean_absolute_difference_in_changes_between_members_as_percent_of_their_mean_size": 0.5}, "LDA against r²SCAN+rVV10": {"on_each_member's_sign": {"agree": 4, "disagree": 0}, "on_each_pair's_order": {"agree": 6, "disagree": 0}, "mean_difference": 1.33, "mean_absolute_difference_as_percent_of_the_mean_size": 1.0, "mean_absolute_difference_in_changes_between_members_as_percent_of_their_mean_size": 6.0}}}]}